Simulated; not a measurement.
{"formula": "CaB12C2", "space_group": "Imma", "property": "electric field gradients and quadrupole couplings", "method": {"name": "r²SCAN", "program": "dft", "known_error": "In our tests on 74 crystals, 83 quadrupole couplings of various elements lay typically 10% from the measured ones, and within 25% four times in five, though small ones can be far off."}, "notes": ["The gradients are for atoms at rest. Vzz is the tensor's principal value of largest size. A coupling is the size of eQVzz/h, for the isotope's tabulated quadrupole moment Q (Stone, IAEA, INDC(NDS)-0833, 2021). A site's number counts its element's sites in the structure's order.", "The remaining notes are on the crystal's structure and ground state.", "The gap in r²SCAN is typically 20 to 30% too narrow, by our tests."], "structure": {"cell": {"a": 5.6, "b": 10.02, "c": 8.032}, "sites": [["Ca", "4e", 0, 0.25, 0.1419], ["B", "8h", 0, 0.0956, 0.6779], ["B", "8h", 0, 0.1666, 0.4744], ["B", "16j", 0.1625, 0.0582, 0.3405], ["B", "16j", 0.2392, 0.0849, 0.9474], ["C", "8h", 0, 0.1614, 0.8655]], "relaxed_in": "r²SCAN", "starting_structure": "a guess, made by putting other elements into another crystal's structure, and relaxing or resizing it with learned potentials"}, "values": {"sites": {"Ca": {"Vzz_1e21_V_per_m2": 3.37, "asymmetry": 0.48, "isotope": "43Ca", "quadrupole_coupling_size_MHz": 3.33, "highest_NQR_line_MHz": 0.696}, "B1": {"Vzz_1e21_V_per_m2": -0.65, "asymmetry": 0.55, "Vzz_axis": "towards a neighbouring C", "isotope": "11B", "quadrupole_coupling_size_MHz": 0.636, "highest_NQR_line_MHz": 0.333}, "B2": {"Vzz_1e21_V_per_m2": -1.26, "asymmetry": 0.17, "Vzz_axis": "towards a neighbouring B", "isotope": "11B", "quadrupole_coupling_size_MHz": 1.24, "highest_NQR_line_MHz": 0.622}, "B3": {"Vzz_1e21_V_per_m2": -0.62, "asymmetry": 0.38, "Vzz_axis": "at 19° to its shortest bond (to B)", "isotope": "11B", "quadrupole_coupling_size_MHz": 0.605, "highest_NQR_line_MHz": 0.31}, "B4": {"Vzz_1e21_V_per_m2": -0.64, "asymmetry": 0.59, "Vzz_axis": "at 16° to its shortest bond (to C)", "isotope": "11B", "quadrupole_coupling_size_MHz": 0.629, "highest_NQR_line_MHz": 0.332}, "C": {"Vzz_1e21_V_per_m2": 2.76, "asymmetry": 0.13}}}, "ground_state": {"method": "r²SCAN", "program": "dft", "energy_above_hull_meV_per_atom": 4, "magnetic_order": "none"}, "notes_on_the_results": {"notes": ["By Löwdin's projections, B1's p orbital along the axis of Vzz holds 0.80 electrons, and the two across it 0.71 each on average; B2's p orbital along the axis of Vzz holds 0.93 electrons, and the two across it 0.77 each on average; B4's p orbital along the axis of Vzz holds 0.81 electrons, and the two across it 0.74 each on average. These counts move charge from anions to cations, so they compare only between sites with like neighbours, and to about 0.03 electron. In our tests an imbalance of under 0.2 electron followed the gradient poorly."]}, "run_times": {"this_property": ["r²SCAN single point with electric field gradients (30 atoms, 192 k-points): 5 s on 16 vCPUs (AMD EPYC).", "r²SCAN single point (30 atoms, 192 k-points): 7 s on 16 vCPUs (AMD EPYC).", "Together these used 3.2 vCPU-minutes."]}}